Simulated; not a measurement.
{"formula": "NdSF", "space_group": "P4/nmm", "property": "point defect", "of": {"defect": "O on F's site"}, "method": {"name": "HSE06 supercell at one k-point, with the atoms held where r²SCAN left them after a search in PBEsol, and corrected for its size", "program": "VASP 6.6.1, with our DFT code for the band gap and the permittivities, and pydefect 0.10.1 for the correction", "known_error": "Only two deep acceptors' levels were checked, which were 0.06 and 0.13 eV deeper than measured; it binds localised holes less deeply than our study in r²SCAN, by up to 2 eV in the widest gaps."}, "notes": ["Charges from +1 to −1 were calculated, in a supercell of 48 atoms whose images lie 10.5 Å apart. There, at one mean-value k-point, away from Γ, VASP relaxed nine defect structures with PBEsol, and then, with r²SCAN, the best at each charge that the defect held. A relaxation stops, often at its first step in the second functional, once it is predicted to gain under 4 meV more in the first or 8 meV in the second, and that gain is counted. One that runs out of steps may have up to 50 meV left. The size correction (after Kumagai and Oba) uses a static permittivity of 13.6 to 15.6 by axis.", "Only the nearest neighbours are listed, so longer bonds may be left out.", "The remaining notes are on the crystal's structure and ground state.", "Nd is calculated as trivalent, with its 4f electrons held in the core, so their moment and levels are left out. Its PAW file is pslibrary's, regenerated with an added f projector that was set by agreement with VASP.", "The gap in r²SCAN is typically 20 to 30% too narrow, by our tests."], "caution": "Some of these results are doubtful; see the notes after them.", "structure": {"origin_choice": 2, "cell": {"a": 3.946, "c": 6.935}, "sites": [["Nd", "2c", 0.25, 0.25, 0.2281], ["S", "2c", 0.25, 0.25, 0.6487], ["F", "2a", 0.75, 0.25, 0]], "relaxed_in": "r²SCAN", "starting_structure": "a measured one from the Crystallography Open Database"}, "values": {"host_band_gap_eV": 2.16, "stable_charges": [1, -1], "further_charges_may_be_stable": true, "transition_levels": [{"charges": "+1/-1", "above_valence_band_eV": 0.53, "below_conduction_band_eV": 1.62}]}, "ground_state": {"method": "r²SCAN", "program": "our DFT code", "energy_above_hull_meV_per_atom": 0, "magnetic_order_without_4f_moments": "none"}, "notes_on_the_results": {"notes": ["VASP then ran HSE06 on three of the defect's structures and on the perfect cell, with the atoms held. Those are the states that were stable in r²SCAN or might become so, and the hybrid hasn't tested any other charge. The valence-band top is the perfect cell's highest level, moved by r²SCAN's step from its k-point to the true top, and the gap of 2.2 eV is HSE06's by our DFT code. The 4f electrons of Nd are held in the core, so any band edge, level or trapping that they would bring is left out.", "As the Fermi level rises through the gap, the defect's charge goes from +1 to −1. (+1/−1) lies 0.53 eV above the valence-band top and 1.62 eV below the conduction-band bottom. It takes more than one electron at once (negative U), and there the charge 0 lies 0.49 eV higher by a hydrogen-like estimate.", "Counting from the valence-band top, the study from r²SCAN's energies, in the same gap, has (+1/0) at 0.37 eV; (0/−1) at 0.38 eV. That study's energy at a charge of 0 isn't plain r²SCAN's, whose self-interaction tends to spread a carrier. The trapped hole's energy is taken from its orbital, as calculated in the same structure without that carrier.", "At a charge of −1, it has 4 Nd at 2.39 Å and 4 F at 2.85 Å, where F had 4 Nd at 2.53 Å and 4 F at 2.79 Å. At a charge of +1, it has 1 S at 1.72 Å, 3 Nd at 2.41 to 2.57 Å and 2 F at 2.56 Å, where F had 4 Nd at 2.53 Å and 4 F at 2.79 Å (of which 1 Nd is now 3.81 Å away and 2 F are now 3.49 Å away), and lies 1.1 Å off the site.", "In HSE06 some of the charge is in a band at a charge of 0, so that state is left out.", "With self-interaction taken out, the study in r²SCAN traps a hole 0.38 eV from the valence-band top, at a charge of 0. Methods can differ by half an eV or more on such a carrier, even on one structure.", "A charge of 0 came out stable in r²SCAN, and here its energy is only an estimate, so the level that skips it may be false."]}, "run_times": {"this_property": ["Our DFT code, r²SCAN single point (6 atoms, 96 k-points): 5 s on 4 vCPUs (Intel Xeon).", "Our DFT code, HSE06 single point with band energies (6 atoms, 108 k-points, bands at 2 k-points): 45 s on 16 vCPUs (Intel Xeon).", "Our DFT code, r²SCAN single point with band energies (6 atoms, 216 k-points, bands at 4 k-points): 6 s on 4 vCPUs (Intel Xeon).", "Our DFT code, r²SCAN DFPT Γ-point phonons, permittivity and Born charges with their ground state (6 atoms, 128 k-points, 128-point k-mesh for the field's response in a reduced basis, 1,008-point k-mesh for the sum of the electric susceptibility): 4.0 min on 4 vCPUs (Intel Xeon).", "pydefect, finite-size charge corrections, 14 runs: 1 to 3 s each on 4 vCPUs, summing to 26 s.", "Its runs, timed or not, include those on the perfect crystal, and the semilocal search for the defect's structures."]}}